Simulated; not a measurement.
{"formula": "YRu2", "space_group": "Fd-3m", "property": "plasma frequency and Fermi velocity", "method": {"name": "r²SCAN", "program": "The DFT code and BoltzTraP2 26.3.1", "known_error": "In our tests on 28 metals, its plasma frequencies missed the measured ones by 13% in the median and were mostly too high, most of all in the magnets Fe and FeSn, at 1.7 and 2.6 times the measured."}, "notes": ["BoltzTraP2 interpolated the bands from 165 irreducible k-points. The sums over the Fermi surface are at 300 K, without spin–orbit coupling. The plasma frequency is Drude's, unscreened. All electrons are taken to have one mean free path λ, which isn't calculated. Correlations that make electrons heavier are left out.", "These are the figures of the magnetic order that is given, and can change much with that order."], "caution": "The crystal's structure or ground state is in some doubt; see the notes after the results.", "values": {"plasma_frequency_eV": 3.96, "rms_fermi_velocity_1e5_m_per_s": 3.61, "resistivity_times_mean_free_path_1e-16_ohm_m2": 12.7, "spin_polarisation_of_current_percent": -26}, "structure": {"origin_choice": 2, "cell": {"a": 7.511}, "sites": [["Y", "8a", 0.125, 0.125, 0.125], ["Ru", "16d", 0.5, 0.5, 0.5]], "relaxed_in": "r²SCAN", "starting_structure": "a calculated one from the Open Quantum Materials Database"}, "ground_state": {"method": "r²SCAN", "program": "dft", "energy_above_hull_meV_per_atom": 27, "magnetic_order": "ferromagnetic", "kind_of_order_is_decided_in_this_method": false}, "notes_on_the_results": {"notes": ["The mean plasma frequency is 2.40 eV for the majority spin and 3.15 eV for the minority spin, which add in squares. In these sums the two spins have 0.21 and 0.61 states per eV and atom, with root-mean-square velocities of 4.36 and 3.32 × 10⁵ m/s. With one relaxation time, the current's spin polarisation is 26%, in favour of the minority spin.", "The remaining notes are on the crystal's structure and ground state.", "The crystal lies 27 meV per atom above another structure of this formula, one from the Materials Project in space group P6_3/mmc.", "The magnetic order is undecided, since the lowest states are too close to rank with confidence. DFT often gives a metal weak moments that the real one lacks, so this one's may not be real."]}, "run_times": {"this_property": ["r²SCAN single point with band energies, 2 runs (6 atoms, 1,024 k-points, spin-polarised): 9 s (bands at 35 k-points) and 11 s (bands at 73 k-points) on 4 vCPUs (Intel Xeon).", "r²SCAN single point with band energies, 3 runs (6 atoms, 1,024 k-points, spin-polarised): from 13 s (bands at 320 k-points) to 14 s (bands at 165 k-points) on 16 vCPUs, summing to 40 s.", "BoltzTraP2, band interpolation and Boltzmann transport, 3 runs (6 atoms, 24 bands): from 16 s (35 irreducible k-points) to 21 s (165 irreducible k-points) on 4 vCPUs (AMD EPYC), summing to 53 s.", "Together these used 16 vCPU-minutes."]}}